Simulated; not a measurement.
{"formula": "Ag4ZrSe4", "space_group": "I-42m", "property": "Seebeck coefficient against doping and temperature", "of": {"carriers": "electrons"}, "method": {"name": "Boltzmann equation at a constant relaxation time, on r²SCAN's bands with spin–orbit coupling and without rVV10", "program": "The DFT code and BoltzTraP2 26.3.1", "known_error": "In our only tests with gaps over 1 eV in r²SCAN, on three oxides and TiCoSb, whose gaps reach 2.2 eV, it fell short of all 14 measured coefficients, typically by a third."}, "notes": ["BoltzTraP2 interpolated the bands from 121 k-points that symmetry leaves distinct, and misses further points near the edges by about 3 meV.", "Each mass is that of one parabolic band with as many electrons and the same conductivity or Seebeck coefficient.", "The values without an axis are for grains of all orientations side by side.", "While one sign of carrier conducts, the coefficient depends on how the relaxation time changes with energy, and not on its length. The second set of values has scattering in proportion to the density of states, which in doped crystals missed measurements by more, nearly always falling short, and sometimes had the wrong sign.", "The highest power factor is sought among the dopings of 10¹⁷ to 10²¹ per cm³ that give the coefficient the carriers' own sign, and leave the Fermi level within 0.5 eV of the gap.", "Doping only moves the Fermi level in the static crystal's bands, which is crude at 10²¹ per cm³. Phonon drag and polarons are left out, and whether the crystal can be so doped or so heated isn't calculated.", "The remaining notes are on the crystal's structure and ground state.", "r²SCAN+rVV10 puts Cu's and Ag's filled d levels too high, so such a compound's gap is typically 0.6 to 1.1 eV too narrow, and can close."], "caution": "Some of these results are doubtful; see the notes after them.", "values": {"net_doping_per_cm3": [1e+18, 1e+19, 1e+20, 1e+21], "seebeck_coefficient_microvolt_per_K": {"300 K": [-360, -174, -51, null], "600 K": [-451, -258, -98, null], "900 K": [-507, -311, -137, null]}, "seebeck_coefficient_with_scattering_by_density_of_states_microvolt_per_K": {"300 K": [-308, -130, -26, null], "600 K": [-397, -206, -56, null], "900 K": [-449, -254, -85, null]}, "seebeck_coefficient_by_axis_microvolt_per_K": {"a": {"300 K": [-359, -174, -51, null], "600 K": [-451, -258, -98, null], "900 K": [-507, -312, -138, null]}, "c": {"300 K": [-360, -174, -51, null], "600 K": [-452, -258, -97, null], "900 K": [-506, -310, -134, null]}}, "conductivity_over_relaxation_time_1e18_per_ohm_m_s": {"300 K": [0.077, 0.76, 6.7, null], "600 K": [0.073, 0.72, 6.5, null], "900 K": [0.068, 0.67, 6.2, null]}, "conductivity_over_relaxation_time_by_axis_1e18_per_ohm_m_s": {"a": {"300 K": [0.084, 0.82, 7.2, null], "600 K": [0.078, 0.77, 7.0, null], "900 K": [0.073, 0.73, 6.7, null]}, "c": {"300 K": [0.065, 0.63, 5.6, null], "600 K": [0.061, 0.6, 5.4, null], "900 K": [0.057, 0.56, 5.1, null]}}, "undoped_seebeck_coefficient_microvolt_per_K": {"900 K": -506}, "undoped_seebeck_coefficient_with_scattering_by_density_of_states_microvolt_per_K": {"900 K": -750}, "undoped_seebeck_coefficient_by_axis_microvolt_per_K": {"a": {"900 K": -460}, "c": {"900 K": -639}}, "undoped_conductivity_over_relaxation_time_1e18_per_ohm_m_s": {"900 K": 0.002}, "undoped_conductivity_over_relaxation_time_by_axis_1e18_per_ohm_m_s": {"a": {"900 K": 0.0022}, "c": {"900 K": 0.0015}}, "undoped_carriers_of_each_sign_per_cm3": {"900 K": 2.5e+16}, "fermi_level_above_the_conduction_band_bottom_eV": {"300 K": [-0.04, 0.03, 0.2, null], "600 K": [-0.14, -0.01, 0.19, null], "900 K": [-0.26, -0.08, 0.17, null]}, "conductivity_mass_in_electron_masses": {"300 K": [0.36, 0.37, 0.42, null], "600 K": [0.39, 0.39, 0.44, null], "900 K": [0.41, 0.42, 0.46, null]}, "seebeck_mass_in_electron_masses": {"300 K": [0.35, 0.35, 0.37, null], "600 K": [0.36, 0.36, 0.38, null], "900 K": [0.37, 0.37, 0.38, null]}, "highest_power_factor_over_relaxation_time_1e10_W_per_m_K2_s": {"300 K": 2.4, "600 K": 6.5, "900 K": 12}, "doping_at_that_power_factor_per_cm3": {"300 K": 2e+19, "600 K": 5e+19, "900 K": 9e+19}, "seebeck_coefficient_at_that_power_factor_microvolt_per_K": {"300 K": -134, "600 K": -136, "900 K": -142}, "gap_of_these_bands_eV": 1.34}, "structure": {"cell": {"a": 6.235, "c": 11.824}, "sites": [["Ag", "4c", 0, 0.5, 0], ["Ag", "4e", 0, 0, 0.2642], ["Zr", "2a", 0, 0, 0], ["Se", "8i", 0.2375, 0.2375, 0.1251]], "relaxed_in": "r²SCAN+rVV10", "starting_structure": "a calculated one from the Alexandria database"}, "ground_state": {"method": "r²SCAN+rVV10", "program": "dft", "energy_above_hull_meV_per_atom": 80, "magnetic_order": "none"}, "notes_on_the_results": {"notes": ["The bands have a gap of 1.34 eV, against a gap of 1.38 eV without spin–orbit coupling.", "Within 0.3 eV of their bottom, the conduction bands have minima at Γ (one valley).", "The undoped values hang on the gap, and the coefficient above all on the assumption that electrons and holes have the same relaxation time. At 900 K they hold only for a perfect crystal, since a real one's defects can outnumber so few carriers. At 300 and 600 K the gap is too wide for the sums to give them.", "A null Seebeck coefficient at one doping is where the Fermi level would lie over 0.5 eV beyond the gap, which wasn't calculated."]}, "run_times": {"this_property": ["r²SCAN single point, 2 runs (9 atoms): 7 s (36 k-points) and 15 s (200 k-points) on 4 vCPUs (AMD EPYC).", "r²SCAN single point with band energies, 3 runs (9 atoms, 36 k-points): from 10 s (bands at 14 k-points) to 18 s (bands at 50 k-points) on 4 vCPUs (AMD EPYC), summing to 40 s.", "r²SCAN+SOC single point with band energies, 3 runs (9 atoms, 36 k-points): from 32 s (bands at 32 k-points) to 70 s (bands at 102 k-points) on 16 vCPUs (Intel Xeon), summing to 2.4 min.", "BoltzTraP2, band interpolation and Boltzmann transport (9 atoms, 16 bands, 121 irreducible k-points): 6 s on 4 vCPUs (AMD EPYC).", "BoltzTraP2, band interpolation and search for valleys (9 atoms, 16 bands, 121 irreducible k-points): 3 s on 4 vCPUs (AMD EPYC).", "Together these used 43 vCPU-minutes."]}}